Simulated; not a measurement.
{"formula": "Li2YScTe4", "space_group": "P2/m", "property": "relaxed structure and formation energy", "method": {"name": "r²SCAN+rVV10", "program": "dft"}, "notes": ["A learned potential took the relaxation's first steps, and DFT finished it. No distortion of lower symmetry was looked for, except any that an order of spins or orbitals brings, so the crystal may be unstable against one.", "The values with spin–orbit coupling rest on a further run, with no atom moved. All the others leave it out.", "The hull is built from a list of measured and predicted phases of these elements, in the same method. Most of those were relaxed by a learned potential and then loosely by DFT, which in a few left the potential's cell as it was.", "In our tests the cohesive energies of 22 transition metals missed by 0.4 eV per atom on average, and a compound carries its elements' errors in proportion.", "A label such as Li1 counts that element's sites, in the structure's order.", "The formation energy is relative to bcc Li, hcp Y (ferromagnetic in r²SCAN+rVV10, unlike the real metal; the moments lower that metal by about 40 meV per Y atom), hcp Sc (ferromagnetic in r²SCAN+rVV10, unlike the real metal; the moments lower that metal by about 40 meV per Sc atom) and trigonal Te.", "Our list of phases has no other structure of this formula, so none was compared.", "Without spin–orbit coupling, a narrow gap in r²SCAN+rVV10 of a compound of Sb, Te, Hg or Tl can be too wide as well as too narrow.", "With spin–orbit coupling a gap in r²SCAN+rVV10 is usually too narrow, so it needn't be nearer the real one than the gap without."], "values": {"formation_energy_eV_per_atom": -1.447, "energy_above_hull_meV_per_atom": 16, "cohesive_energy_eV_per_atom": 4.17, "band_gap_eV": 0.99, "gap_is_direct": true, "least_direct_gap_eV": 0.99, "density_g_per_cm3": 5.04, "volume_Å3_per_atom": 27.11, "magnetic_order": "none", "formation_energy_with_spin_orbit_eV_per_atom": -1.439, "band_gap_with_spin_orbit_eV": 0.7, "least_direct_gap_with_spin_orbit_eV": 0.7, "dimensions_of_bonding": 3, "is_polar": false, "nearest_neighbours_Å": {"Sc–Te": 2.95, "Li–Te": 2.96, "Y–Te": 3.05}, "neighbours": {"Li1": "6 Te at 3.05 Å [LiTe₆ octahedron]", "Li2": "6 Te at 2.96 Å [LiTe₆ octahedron]", "Y": "6 Te at 3.05 Å [YTe₆ octahedron]", "Sc": "6 Te (2 at 2.95 and 4 at 2.96 Å) [ScTe₆ octahedron]", "Te1": "1 Sc at 2.95 Å, 3 Li (2 at 2.96 and 1 at 3.05 Å) and 2 Y at 3.05 Å", "Te2": "2 Sc at 2.96 Å, 3 Li (1 at 2.96 and 2 at 3.05 Å) and 1 Y at 3.05 Å"}, "lowest_mixture_of_other_formulas": [{"formula": "LiScTe2", "space_group": "P-3m1", "share_of_atoms": 0.5, "formation_energy_eV_per_atom": -1.395, "structure_is_from": "OQMD"}, {"formula": "LiYTe2", "space_group": "R-3m", "share_of_atoms": 0.5, "formation_energy_eV_per_atom": -1.532, "structure_is_by_analogy": true}], "energy_above_that_mixture_meV_per_atom": 16}, "structure": {"cell": {"a": 7.344, "b": 4.235, "c": 7.388, "beta": 109.28}, "sites": [["Li", "1a", 0, 0, 0], ["Li", "1e", 0.5, 0.5, 0], ["Y", "1f", 0, 0.5, 0.5], ["Sc", "1g", 0.5, 0, 0.5], ["Te", "2m", 0.261, 0, 0.7526], ["Te", "2n", 0.2615, 0.5, 0.254]], "relaxed_in": "r²SCAN+rVV10", "before_relaxation": {"source": "a calculated one from the Alexandria database", "space_group": "P2/m", "cell": {"a": 7.373, "b": 4.256, "c": 7.431, "beta": 109.23}, "sites": [["Li", "1a", 0, 0, 0], ["Li", "1e", 0.5, 0.5, 0], ["Y", "1f", 0, 0.5, 0.5], ["Sc", "1g", 0.5, 0, 0.5], ["Te", "2m", 0.2613, 0, 0.7532], ["Te", "2n", 0.2617, 0.5, 0.2535]]}}, "notes_on_the_results": {"notes": ["Through its 6 Te, Li1 shares edges with 6 Li, 4 Y and 2 Sc, and corners with 6 Sc. Through its 6 Te, Li2 shares edges with 6 Li, 2 Y and 4 Sc, and corners with 6 Y. Through its 6 Te, Y shares edges with 6 Li, 2 Y and 4 Sc, and corners with 6 Li. Through its 6 Te, Sc shares edges with 6 Li, 4 Y and 2 Sc, and corners with 6 Li.", "No moments survive from a start with parallel spins.", "The band gap is direct, at Γ."], "on_the_method": {"known_error": "On compounds with a large volume per atom in our tests, it missed measured formation enthalpies by 0.06 eV per atom and volumes by 1.7% on average. Its competing phases and elements may have used any of our builds. Put on one zero, their energies agreed within 0.13 meV per atom in nine of ten, but about one magnetic run in fifty ended in another state."}}, "run_times": {"relaxation_and_ground_state": ["The learned potential PET-MAD, first guess at the structure, which DFT may not use (8 atoms): 10 s on 4 vCPUs (AMD EPYC).", "r²SCAN+rVV10 single point, 3 runs (8 atoms): from 11 s (54 k-points) to 19 s (168 k-points) on 4 vCPUs (Intel Xeon), summing to 43 s.", "r²SCAN+rVV10 single point (8 atoms, 256 k-points): 12 s on 16 vCPUs (Intel Xeon).", "r²SCAN+rVV10 relaxation (8 atoms, 100 k-points, 5 steps): 16 s on 16 vCPUs (Intel Xeon).", "r²SCAN+rVV10 single point with band energies (8 atoms, 120 k-points, bands at 184 k-points): 8 s on 16 vCPUs (Intel Xeon).", "r²SCAN+rVV10 single point with band energies (8 atoms, 120 k-points, bands at 19 k-points): 11 s on 4 vCPUs (Intel Xeon).", "r²SCAN+rVV10+SOC single point with band energies, 2 runs (8 atoms, 54 k-points): 10 s (bands at 11 k-points) and 11 s (with a search for the band edges over many further k-points) on 16 vCPUs (Intel Xeon).", "Together these used 19 vCPU-minutes."]}}